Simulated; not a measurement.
{"formula": "BaTiSi3O9", "space_group": "P-6c2", "property": "relaxed structure and ground state", "method": {"name": "r²SCAN", "program": "VASP 6.6.1", "in_general": "The crystal is relaxed with density functional theory in VASP, a plane-wave PAW code, using r²SCAN, a meta-GGA functional, with spin. DFT starts from a learned potential's guess (PET-MAD or PET-OMat) where that lies near the starting structure, and from the starting structure too where the guess goes far. A few collinear magnetic orders are tried wherever a moment survives, and the relaxation keeps the starting symmetry unless such an order lowers it. All this is at 0 K, for perfectly ordered crystals, without zero-point energy, spin–orbit coupling, a Hubbard U or long-range dispersion forces. VASP gives the energies, forces and stresses, and our own optimiser moves the atoms and the cell, with the stress corrected for the finite cutoff."}, "values": {"volume_Å3_per_atom": 13.41, "density_g_per_cm3": 3.66, "formation_energy_eV_per_atom": -3.203, "cohesive_energy_eV_per_atom": 6.49, "band_gap_eV": 3.69, "least_direct_gap_eV": 3.71, "magnetic_order": "none"}, "structure": {"cell": {"a": 6.653, "c": 9.795}, "sites": [["Ba", "2a", 0, 0, 0], ["Ti", "2c", "1/3", "2/3", 0], ["Si", "6k", 0.448, 0.0443, 0.25], ["O", "6k", 0.4122, 0.2722, 0.25], ["O", "12l", 0.0968, 0.4211, 0.113]], "relaxed_in": "r²SCAN", "starting_structure": "a measured one from the Crystallography Open Database", "before_relaxation": {"space_group": "P-6c2", "cell": {"a": 6.641, "c": 9.759}, "sites": [["Ba", "2a", 0, 0, 0], ["Ti", "2c", "1/3", "2/3", 0], ["Si", "6k", 0.4484, 0.0439, 0.25], ["O", "6k", 0.4132, 0.2726, 0.25], ["O", "12l", 0.0969, 0.4213, 0.1128]]}}, "measured": ["Measured at an unlisted temperature: a = 6.641 Å and c = 9.759 Å (Fischer, Zeitschrift für Kristallographie 129, 222, 1969; COD 9008168). The relaxed volume is 0.7% larger. In the measured cell, the relaxed fractional coordinates put every atom within 0.01 Å of its measured place."], "notes_on_the_results": {"notes": ["Relaxed BaTiSi₃O₉: space group P-6c2, 28 atoms in the primitive cell, 13.41 Å³ per atom, 3.66 g/cm³", "Neighbours: Ba has 12 O (6 at 2.77 and 6 at 3.44 Å). Ti has 6 O at 1.95 Å [TiO₆ octahedron]. Si has 4 O (2 at 1.61, 1 at 1.64 and 1 at 1.65 Å) [SiO₄ tetrahedron, angles 106 to 113°]. O1 has 2 Si at 1.64 and 1.65 Å (132° apart) and 2 Ba at 3.44 Å. O2 has 1 Si at 1.61 Å, 1 Ti at 1.95 Å (Si–O–Ti 137°) and 1 Ba at 2.77 Å. The shortest Si–Si distance is 3.01 Å, Ti–Si 3.31 Å, Ba–Si 3.75 Å and Ba–Ti 3.84 Å.", "Formation energy: −3.203 eV per atom, from bcc Ba (space group Im-3m), ω-Ti (space group P6/mmm, lower in r²SCAN than its usual form), Si (space group Fd-3m) and O₂ molecules.", "Magnetism: no moments survive from a start with parallel spins.", "Band gap (r²SCAN): 3.69 eV, indirect, from M to Γ. The least direct gap is 3.71 eV, at M."]}, "run_times": {"this_calculation": ["VASP, r²SCAN single point, 2 runs (28 atoms): 7.0 min (18 k-points, spin-polarised, light settings) and 7.4 min (75 k-points) on 4 vCPUs (AMD EPYC).", "The learned potential PET-OMat, finite-difference Hessian to precondition DFT's relaxation (28 atoms): 12 s on 4 vCPUs (AMD EPYC).", "VASP, r²SCAN relaxation (28 atoms, 18 k-points, 2 steps): 7.9 min on 4 vCPUs (AMD EPYC).", "VASP, r²SCAN single point with band energies (28 atoms, 48 k-points, bands at 68 k-points): 10 min on 16 vCPUs (AMD EPYC).", "Together these used 4.2 vCPU-hours."]}}